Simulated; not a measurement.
{"formula": "Y3Au4Zn2", "space_group": "Amm2", "property": "Mössbauer parameters", "of": {"nucleus": "197Au"}, "method": {"name": "r²SCAN", "program": "dft", "known_error": "Those of linear gold(I) were 11 to 38% too small, and those of square-planar gold(III) up to 1.9 mm/s off, most of all where the measured one is near zero."}, "notes": ["Spin–orbit coupling is left out, which can move the gradients at and beside Au. In our tests it moved some heavy elements' by next to nothing, and Bi's in Bi₂Se₃ by over half.", "The line was fitted to shifts from −1.47 to +2.45 mm/s, so one outside that range may be further off."], "structure": {"cell": {"a": 3.839, "b": 12.803, "c": 7.619}, "sites": [["Y", "2a", 0, 0, 0], ["Y", "4d", 0, 0.1915, 0.3801], ["Au", "2a", 0, 0, 0.6127], ["Au", "2b", 0.5, 0, 0.3203], ["Au", "4e", 0.5, 0.1754, 0.0734], ["Zn", "4e", 0.5, 0.1287, 0.7185]], "relaxed_in": "r²SCAN", "starting_structure": "a calculated one from the Materials Project"}, "values": {"sites": {"Au1": {"isomer_shift_mm_per_s": null, "quadrupole_splitting_mm_per_s": -0.55, "Vzz_1e21_V_per_m2": -5.14, "asymmetry": 0.04, "Vzz_axis": "along b"}, "Au2": {"isomer_shift_mm_per_s": null, "quadrupole_splitting_mm_per_s": 1.03, "Vzz_1e21_V_per_m2": 9.65, "asymmetry": 0.15, "Vzz_axis": "along a"}, "Au3": {"isomer_shift_mm_per_s": null, "quadrupole_splitting_mm_per_s": 2.1, "Vzz_1e21_V_per_m2": 19.7, "asymmetry": 0.21, "Vzz_axis": "along a"}}}, "ground_state": {"method": "r²SCAN", "program": "dft", "energy_above_hull_meV_per_atom": 9, "magnetic_order": "none"}, "notes_on_the_results": {"notes": ["The parameters are for atoms at rest. Velocities are for the γ ray of 77.3 keV. The splitting has the sign of eQVzz, for the ground level's tabulated quadrupole moment Q of +547 mb (Stone, IAEA, INDC(NDS)-0833, 2021). A site's number counts its element's sites in the structure's order.", "At Au1 the isomer shift comes out as +5.26 mm/s.", "At Au2 the isomer shift comes out as +4.34 mm/s.", "At Au3 the isomer shift comes out as +6.42 mm/s.", "By Löwdin's projections in the DFT code, Au1's d orbitals hold 9.68 electrons, and dxy + dx²−y² − (dxz + dyz)/2 − dz² is +0.01, with z along the axis of Vzz; Au2's d orbitals hold 9.65 electrons, and dxy + dx²−y² − (dxz + dyz)/2 − dz² is 0.00, with z along the axis of Vzz; Au3's d orbitals hold 9.60 electrons, and dxy + dx²−y² − (dxz + dyz)/2 − dz² is +0.01, with z along the axis of Vzz. These counts move charge from anions to cations, so they compare only between sites with like neighbours, and to about 0.03 electron. A positive imbalance makes Vzz more positive, but uneven p orbitals, which aren't counted, often outweigh it.", "The isomer shift is against a source in Pt, from the density at the nucleus by a straight line that is fitted to the measured shifts of 12 sites. It misses those by nearly a fifth of their range, so the shift isn't given as a value."]}, "run_times": {"this_property": ["r²SCAN single point with electric field gradients (9 atoms, 2,112 k-points): 2.4 min on 4 vCPUs (Intel Xeon).", "r²SCAN single point with electric field gradients on a coarser k-mesh as a check (9 atoms, 1,056 k-points): 99 s on 4 vCPUs (Intel Xeon).", "r²SCAN single point (9 atoms, 480 k-points): 33 s on 4 vCPUs (AMD EPYC).", "Together these used 18 vCPU-minutes."]}}